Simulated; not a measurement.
{"subject": "Segregation of P in place of Ni to the Σ5 (310)[001] symmetric tilt boundary of NiAl (CsCl type)", "series": ["Guests in place of Ni at the Σ5 (310)[001] symmetric tilt boundary of NiAl (CsCl type), in which the guest changes", "P in place of Ni at the grain boundaries of NiAl (CsCl type), in which the boundary changes"], "method": "Plane-wave PAW r²SCAN, at a cutoff of 480 eV, with no spin–orbit coupling, zero-point energy or entropy. The periodic cell has 168 sites and one guest for every 0.78 nm² of the boundary, 8.6 Å from its images. Its size is fixed, and its second boundary, whose atoms are held, is 13.1 Å away. The learned potential PET-MAD proposed forms at the boundary from 33 starts. r²SCAN relaxed 3 of those forms, mostly the likeliest to be lowest. The perfect crystal, in a cell of 128 sites, was searched likewise. Throughout, the perfect crystal included, the guest replaces one Ni atom. It may prefer another sort of site, which isn't compared here. A guest beside a vacancy wasn't tried, and a large one may lie lower there. Relaxations ran to 0.015 eV/Å, looser than the program's default, on 5 k-points with a Gaussian smearing of 0.25 eV. Each energy is a single point on 28 k-points, at a smearing of 0.15 eV, with a search for lower electronic states, extrapolated to no smearing. In those the program solves a few k-points and interpolates to the rest, which isn't its default, and the search's trials take a coarser mesh. The other cells' meshes are about as dense. The other methods are such single points on r²SCAN's lowest structures, scaled to their own volume of NiAl: PBEsol (360 eV, lengths × 0.9993) and RPBE (360 eV, lengths × 1.0186). Neighbours are an element's atoms up to 1.25 times as far as its nearest. A Bader charge is left out where the program warned that the basins are ill-defined. A segregation energy is a form's energy less that of the guest's lowest form in the perfect crystal, so a negative one means that the boundary binds it. Whether the guest would dissolve or precipitate isn't tested.", "known_errors": "In our tests on 6 cases in conducting compounds, twice the area moved the lowest segregation energy by 0.03 eV on average (3% of the mean size, and at most 0.05 eV), and the change in the work of separation by 0.02 eV on average (2% of the mean size, and at most 0.03 eV). Harder searches on other potentials found a form over 0.05 eV lower, in the bulk or at the boundary, in 1 of 20 random cases, and on the faces in 1 of 20. The wider cells were of NiAl, RuAl and TiN, the searches were in those, ZrN and TaN, and neither had a silicide or an antisite.", "lab_check": "Too few measurements could be compared to pass or fail our segregation energies in conducting compounds. Against the only one, a loosely measured free energy in NiAl, r²SCAN bound the guest too strongly, by 438% of the measured size.", "clean_boundary": {"method": "r²SCAN", "crystal": "CsCl type", "sigma": 5, "disorientation_deg": 36.87, "energy_J_m2": 1.22, "excess_volume_A": 0.39, "work_of_separation_J_m2": 3.52, "roomiest_hole_radius_A": 2.18, "roomiest_hole_radius_in_the_bulk_A": 1.6, "repeat_in_coincidence_cells": 1, "found_by": "A search of 664 trials on interatomic potentials, ranked by the learned PET-MAD, varied the grains' slide, the boundary's number of atoms and its repeat, at the crystal's composition. r²SCAN relaxed the lowest candidates, and this is the lowest of those that ended soundly, or the simplest that ties with it."}, "in_the_perfect_crystal": [{"form": "in place of Ni", "r²SCAN": {"site_without_the_guest": {"neighbours": "8 Al at a mean 2.48 Å and 6 Ni at a mean 2.86 Å", "Voronoi_volume_A3": 11.7}, "guest_to_neighbours_A": {"Al": [2.55, 2.55, 2.55, 2.55, 2.55, 2.55, 2.56, 2.56], "Ni": [2.88, 2.89, 2.89, 2.9, 2.9, 2.9]}, "guest_Voronoi_volume_A3": 12.6, "largest_move_of_the_host_A": 0.08, "guest_Bader_charge_e": -2.03}}], "at_the_boundary": [{"form": "off its site, on the plane, with one Ni site left empty 1.9 Å away", "such_places_per_nm2": 7.71, "r²SCAN": {"site_without_the_guest": {"neighbours": "5 Ni at a mean 2.71 Å and 6 Al at a mean 2.48 Å", "Voronoi_volume_A3": 12.6}, "guest_off_that_site_A": 1.9, "guest_to_neighbours_A": {"Ni": [2.13, 2.19, 2.26, 2.31, 2.43], "Al": [2.33, 2.42, 2.76]}, "guest_Voronoi_volume_A3": 11.9, "largest_move_of_the_host_A": 0.34, "segregation_energy_eV": -2.16}}, {"form": "off its site, on the plane, with one Ni site (the roomiest) left empty 2.4 Å away", "such_places_per_nm2": 3.86, "r²SCAN": {"site_without_the_guest": {"neighbours": "8 Al at a mean 2.55 Å and 6 Ni at a mean 3.01 Å", "Voronoi_volume_A3": 13.4}, "guest_off_that_site_A": 2.38, "guest_to_neighbours_A": {"Ni": [2.2, 2.2, 2.21, 2.21, 2.31], "Al": [2.35, 2.35, 2.79]}, "guest_Voronoi_volume_A3": 11.7, "largest_move_of_the_host_A": 0.3, "segregation_energy_eV": -1.9}}, {"form": "in place of Ni, 2.0 Å from the plane", "such_places_per_nm2": 7.71, "r²SCAN": {"site_without_the_guest": {"neighbours": "8 Al at a mean 2.51 Å and 5 Ni at a mean 2.86 Å", "Voronoi_volume_A3": 12.3}, "guest_off_that_site_A": 0.57, "guest_to_neighbours_A": {"Ni": [2.32, 2.4], "Al": [2.41, 2.43, 2.44, 2.66, 2.69, 2.7, 2.76]}, "guest_Voronoi_volume_A3": 13.3, "largest_move_of_the_host_A": 0.37, "segregation_energy_eV": -0.57}}], "lowest_form": {"segregation_energy_eV": {"r²SCAN": -2.16, "PBEsol": -1.93, "RPBE": -1.79}, "agreement": "The methods agree on the sign. In r²SCAN, PBEsol and RPBE the boundary binds the guest. They span 0.37 eV, or 17% of the largest."}, "cohesion": {"method": "The cell is parted at the weakest cut that was found for the clean boundary (others may be as weak) by 13 Å of vacuum, with a dipole correction, and relaxed. The change in the work of separation is the guest's energy on the faces less that in its lowest form at the boundary (Rice and Wang's measure), so a positive one strengthens it and a negative one embrittles it. This is ideal brittle parting, with no plasticity, and it matters only as far as the guest gathers there. r²SCAN relaxed 4 of the potential's forms on the faces.", "lab_check": "Too few measurements could be compared to pass or fail our changes to cohesion in conducting compounds. r²SCAN had the right sign for 0 of 2 guests that mechanical tests find to strengthen NiAl's boundaries, or for 2 of 2 with the guest left where the cut finds it. No other compound was checked.", "doubts": ["Some of these results are doubtful; see the notes after them."], "with_the_guest_in_its_lowest_form_on_or_just_under_either_face": {"form": "0.5 Å beyond the outermost plane of a face that ends in Al and Ni, with one Ni site left empty 2.2 Å away", "r²SCAN": {"site_without_the_guest": {"neighbours": "4 Al at a mean 2.39 Å and 4 Ni at a mean 2.79 Å"}, "guest_off_that_site_A": 2.22, "guest_to_neighbours_A": {"Ni": [2.2, 2.25, 2.28], "Al": [2.49, 2.75]}, "largest_move_of_the_host_A": 0.16, "guest_Bader_charge_e": -0.76, "change_in_work_function_eV": 0.1, "segregation_energy_eV": -3.57}, "change_in_work_of_separation_eV_per_guest": {"r²SCAN": -1.41, "PBEsol": -1.33, "RPBE": -1.22}, "at_this_coverage": {"r²SCAN": {"J_m2": -0.29, "percent_of_the_clean_work": -8.2}}, "agreement": "The methods agree on the sign. In r²SCAN, PBEsol and RPBE it lowers the work of separation of the boundary. They span 0.19 eV, or 13% of the largest."}, "with_the_guest_left_where_that_cut_finds_it": {"form": "in place of Ni, in the outermost plane of a face that ends in Ni", "r²SCAN": {"site_without_the_guest": {"neighbours": "4 Al at a mean 2.38 Å and 3 Ni at a mean 2.83 Å"}, "guest_off_that_site_A": 0.31, "guest_to_neighbours_A": {"Ni": [2.35, 2.71], "Al": [2.42, 2.44, 2.6, 2.62]}, "largest_move_of_the_host_A": 0.24, "guest_Bader_charge_e": -1.6, "change_in_work_function_eV": -0.05, "segregation_energy_eV": -3.33}, "change_in_work_of_separation_eV_per_guest": {"r²SCAN": -1.17, "PBEsol": -1.11, "RPBE": -1.05}, "at_this_coverage": {"r²SCAN": {"J_m2": -0.24, "percent_of_the_clean_work": -6.8}}, "agreement": "The methods agree on the sign. In r²SCAN, PBEsol and RPBE it lowers the work of this parting, which isn't the easiest. They span 0.12 eV, or 10% of the largest."}, "notes_on_the_results": {"doubts": ["In r²SCAN, on the faces, the cell without the guest is magnetic, which may be an artefact."]}}, "structure": {"about": "The lowest form at the boundary, relaxed in r²SCAN, in Å, from the guest outwards. The boundary is normal to z.", "cell": [[8.591, 0.0, 0.0], [0.0, 9.056, 0.0], [0.0, 0.0, 26.144]], "atoms": "P 0.00 0.00 0.00; Ni 1.35 1.01 1.31; Ni -1.66 0.86 -1.13; Ni -1.61 0.89 1.32; Ni 1.22 -1.96 0.04; Al -0.18 -1.05 -2.07; Al -0.14 -0.99 2.21; Ni -1.55 -1.87 0.14; Al -0.13 2.75 0.10; Al -0.13 1.72 -2.80; Al 2.70 -0.94 -1.80; Al 2.73 -0.94 2.00; Al -0.15 1.79 3.06; Al -3.05 -1.01 -1.84; Al -3.05 -0.95 2.02; Al 2.72 2.71 0.08; Al -0.19 -3.66 -1.19; Al -0.15 -3.63 1.40; Ni 1.30 -0.10 -3.74; Al -3.00 2.70 0.11; Ni -1.63 -0.05 -3.71; Ni 1.32 -0.03 3.90; Al 2.66 1.71 -2.74; Ni -1.61 -0.03 3.90; Ni 1.29 -2.77 -2.91; Ni 1.26 3.57 -1.95; Ni -1.57 3.49 -1.90; Ni 1.29 3.55 2.12; Ni 1.30 -2.74 3.12; Ni -1.63 -2.79 -2.94; Ni -1.57 3.55 2.11; Ni 4.20 0.87 -1.08; Ni 4.14 0.93 1.30; Ni -1.60 -2.73 3.12; Al 2.75 1.80 3.07; Al -3.05 1.77 -2.85; Ni 4.13 -1.90 0.08; Al -3.02 1.79 3.05; Al 2.71 -3.65 -1.17; Al 2.71 -3.62 1.38; Al -3.03 -3.67 -1.18; Al -3.01 -3.62 1.38; Al -0.17 -1.87 -4.70; Al -0.15 -1.83 4.88; Ni 1.28 2.62 -4.61; Ni 4.11 -0.06 -3.67; Ni -1.59 2.64 -4.64; Al -0.17 0.83 -5.52; Ni 4.15 -0.05 3.89; Ni 1.29 2.68 4.85; Ni 4.11 3.50 -1.90; Al 2.72 -1.87 -4.68; Ni 4.14 -2.76 -2.90; Ni -1.59 2.68 4.86; Al -0.15 0.85 5.73; Al -0.17 4.45 -3.78; Ni 4.14 -2.72 3.10; Ni 4.15 3.57 2.11; Al 2.72 -1.83 4.88; Al -3.04 -1.85 -4.68; Al -0.15 4.49 3.97; Al -3.02 -1.83 4.88; Al 2.71 0.83 -5.53; Al -3.04 0.83 -5.53; Al 2.72 0.86 5.74; Al 2.71 4.45 -3.77; Al -3.02 0.86 5.73; Al -3.04 4.44 -3.76; Al 2.72 4.49 3.97; Ni 1.27 -0.96 -6.46; Al -3.02 4.49 3.97; Ni 4.10 2.63 -4.62; Ni -1.61 -0.96 -6.46; Ni 1.27 -3.67 -5.59; Ni 1.28 -0.94 6.67; Ni -1.61 -3.68 -5.59; Ni -1.59 -0.94 6.67; Ni 4.15 2.69 4.87; Ni 1.28 -3.64 5.80; Ni -1.59 -3.64 5.79; Al -0.16 3.56 -6.44; Al -0.15 3.59 6.66; Ni 1.27 1.74 -7.31; Ni -1.60 1.75 -7.32; Ni 4.13 -0.96 -6.48; Ni 1.28 1.76 7.52; Al 2.70 3.56 -6.44; Ni 4.13 -3.68 -5.60; Al -0.17 -2.75 -7.39; Ni -1.58 1.76 7.52; Ni 4.14 -0.94 6.68; Al -3.03 3.55 -6.44; Ni 4.14 -3.65 5.80; Al 2.71 3.59 6.66; Al -0.16 -2.73 7.60; Al -3.01 3.59 6.67; Al -0.17 -0.06 -8.25; Al 2.70 -2.75 -7.39; Al -3.03 -2.75 -7.39; Al -0.16 -0.04 8.46; Al 2.71 -2.73 7.60; Ni 4.13 1.74 -7.32; Al -3.02 -2.73 7.60; Al 2.70 -0.06 -8.25; Ni 4.14 1.77 7.53; Al -3.03 -0.06 -8.25; Al 2.71 -0.04 8.46; Al -3.02 -0.04 8.46; Ni 1.27 4.48 -8.24; Ni 1.27 -1.83 -9.22; Al -0.16 2.68 -9.13; Ni -1.60 4.48 -8.24; Ni -1.60 -1.83 -9.23; Ni 1.27 4.50 8.46; Ni 1.27 -1.82 9.44; Ni -1.59 4.51 8.46; Al -0.16 2.69 9.34; Ni -1.59 -1.82 9.45; Al 2.70 2.68 -9.13; Al -3.03 2.68 -9.13; Al 2.71 2.69 9.34; Ni 1.27 0.82 -10.01; Ni -1.59 0.83 -10.01; Al -3.02 2.69 9.34; Ni 4.13 4.48 -8.25; Ni 4.13 -1.83 -9.24; Ni 1.27 0.83 10.22; Ni -1.59 0.83 10.22; Ni 4.14 4.50 8.46; Ni 4.14 -1.82 9.45; Al -0.16 -3.66 -10.06; Ni 4.13 0.83 -10.01; Al -0.16 -3.65 10.27; Al 2.70 -3.66 -10.06; Ni 4.14 0.83 10.22; Al -3.03 -3.66 -10.06; Al -0.16 -0.94 -11.11; Al 2.70 -3.65 10.27; Al -3.02 -3.65 10.27; Al -0.16 -0.94 11.33; Al 2.70 -0.94 -11.11; Al -3.02 -0.94 -11.11; Ni 1.27 3.63 -10.97; Ni -1.59 3.63 -10.97; Al 2.70 -0.94 11.33; Al -3.02 -0.94 11.33; Ni 1.27 3.64 11.18; Al -0.16 1.77 -11.69; Ni -1.59 3.64 11.18; Al -0.16 1.77 11.90; Al 2.70 1.77 -11.69; Ni 1.27 -2.80 -11.79; Al -3.02 1.77 -11.69; Ni -1.59 -2.80 -11.79; Ni 4.13 3.63 -10.96; Al 2.70 1.77 11.90; Ni 1.27 -2.80 12.00; Al -3.02 1.77 11.90; Ni -1.59 -2.80 12.00; Ni 4.14 3.64 11.18; Ni 4.13 -2.80 -11.79; Ni 4.13 -2.80 12.00; Ni 1.27 0.07 -12.97; Ni -1.59 0.07 -12.97; Ni 4.13 0.07 -12.97; Al -0.16 4.46 -12.97; Al 2.70 4.46 -12.97; Al -3.02 4.46 -12.97"}, "run_times": ["relaxations with the learned potential PET-MAD, which propose the guest's sites, 3 runs (128 to 168 atoms): 94 to 536 s each on 16 vCPUs (AMD EPYC).", "r²SCAN relaxation, 7 runs (128 to 168 atoms): 86 to 256 s each on 8 vCPUs (AMD EPYC).", "r²SCAN single point, with a search for lower electronic states, in the DFT code, 7 runs (128 to 168 atoms): 30 to 95 s each on one H200.", "PBEsol stresses of the perfect crystal, for its lattice, in the DFT code (2 atoms): 5 s on 16 vCPUs (AMD EPYC).", "PBEsol single point, with a search for lower electronic states, in the DFT code, 5 runs (128 to 168 atoms): 17 to 35 s each on one H200.", "PBEsol single point, with a search for lower electronic states, in the DFT code (128 atoms): 56 s on 16 vCPUs (AMD EPYC).", "RPBE stresses of the perfect crystal, for its lattice, in the DFT code (2 atoms): 7 s on 16 vCPUs (AMD EPYC).", "RPBE single point, with a search for lower electronic states, in the DFT code, 5 runs (128 to 168 atoms): 18 to 38 s each on one H200.", "RPBE single point, with a search for lower electronic states, in the DFT code (128 atoms): 88 s on 16 vCPUs (AMD EPYC).", "RPBE single point, with a search for lower electronic states, in the DFT code (168 atoms): 27 s on one H100.", "r²SCAN relaxation, 6 runs (168 atoms): 24 to 42 s each on one H200.", "r²SCAN single point, with a search for lower electronic states, in the DFT code, 2 runs (168 atoms): 75 to 107 s each on one H100.", "PBEsol single point, with a search for lower electronic states, in the DFT code (168 atoms): 33 s on one H100."]}